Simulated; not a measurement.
{"formula": "Zr4MoAl3", "space_group": "P4/mmm", "property": "plasma frequency and Fermi velocity", "method": {"name": "r²SCAN", "program": "The DFT code and BoltzTraP2 26.3.1", "known_error": "In our tests on 28 metals, its plasma frequencies missed the measured ones by 13% in the median and were mostly too high, most of all in the magnets Fe and FeSn, at 1.7 and 2.6 times the measured."}, "notes": ["BoltzTraP2 interpolated the bands from 2090 irreducible k-points. The sums over the Fermi surface are at 300 K, without spin–orbit coupling. The plasma frequency is Drude's, unscreened. All electrons are taken to have one mean free path λ, which isn't calculated. Correlations that make electrons heavier are left out."], "values": {"plasma_frequency_eV": 2.17, "rms_fermi_velocity_1e5_m_per_s": 2.48, "resistivity_times_mean_free_path_1e-16_ohm_m2": 28.7, "lowest_plasma_frequency_eV": 1.45, "highest_plasma_frequency_eV": 2.45, "resistivity_times_mean_free_path_along_best_axis_1e-16_ohm_m2": 22.3, "resistivity_times_mean_free_path_along_worst_axis_1e-16_ohm_m2": 66.4}, "structure": {"cell": {"a": 3.493, "c": 12.553}, "sites": [["Zr", "2g", 0, 0, 0.1214], ["Zr", "2g", 0, 0, 0.377], ["Mo", "1c", 0.5, 0.5, 0], ["Al", "1d", 0.5, 0.5, 0.5], ["Al", "2h", 0.5, 0.5, 0.2477]], "relaxed_in": "r²SCAN", "starting_structure": "a calculated one from the Alexandria database"}, "ground_state": {"method": "r²SCAN", "program": "dft", "energy_above_hull_meV_per_atom": 111, "magnetic_order": "none"}, "notes_on_the_results": {"notes": ["The plasma frequency is 2.45 eV in the ab plane and 1.45 along c, with a root mean square of 2.17. On their own k-mesh, these sums have 0.56 states per eV and atom at the Fermi level.", "The resistivity times λ is 22.3 × 10⁻¹⁶ Ω m² in the ab plane and 66.4 along c, with a harmonic mean of 28.7."]}, "run_times": {"this_property": ["r²SCAN single point with band energies, 2 runs (8 atoms, 288 k-points): 9 s (bands at 63 k-points) and 20 s (bands at 140 k-points) on 4 vCPUs (Intel Xeon).", "r²SCAN single point with band energies, 7 runs (8 atoms, 288 k-points): from 6 s (bands at 330 k-points) to 61 s (bands at 2,090 k-points) on 16 vCPUs, summing to 2.6 min.", "BoltzTraP2, band interpolation and Boltzmann transport, 5 runs (8 atoms, 7 bands): from 3 s (330 irreducible k-points) to 35 s (2,090 irreducible k-points) on 4 vCPUs (AMD EPYC), summing to 53 s.", "Together these used 47 vCPU-minutes."]}}